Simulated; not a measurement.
{"material": "amorphous Ti₆₉Nb₂₀Si₆La₅ oxide", "nominal_atomic_percent": {"La": 1.63, "Nb": 6.5, "O": 67.48, "Si": 1.95, "Ti": 22.44}, "how_its_cells_were_made": "The learned potential PET-MAD-S 1.6 cooled 6 melts of about 99 atoms (starting temperature 2900 to 3200 K) at 64 to 70 K/ps, with its pressure corrected to DFT's, to 45% of their starting temperature, and then to 300 K in a few ps. VASP, in r²SCAN+rVV10 without spin, then relaxed each glass's atoms and volume at 0 K. Springs kept the hot anions from pairing. So fast a quench leaves more disorder than a real glass has, and the composition may really crystallise or unmix.", "cells": 6, "density": {"method": "The volume that VASP's r²SCAN+rVV10 gave after the learned potential's quench.", "known_error": "It was 4% from the measured density (root mean square) in 45 oxide glasses and dense films.", "g_per_cm3": 4.09}, "thermal_conductivity": {"method": "Calculated by the harmonic theory of Allen and Feldman, in r²SCAN+rVV10 without spin, by our plane-wave PAW DFT code. That relaxed each cell's atoms again at its volume, to 0.003 eV/Å, and found its force constants by perturbation theory, at 500 eV and Γ. They were interpolated to 4×4×4 wavevectors, with the long-ranged forces of the Born charges. A mode's diffusivity sums its couplings to the others by the heat flux, and we gave that sum's delta function a Gaussian's standard deviation of 1.2 meV, which is four spacings of the lower half of the modes. The modes have Bose–Einstein statistics, and the structure is frozen at every temperature. Anharmonicity, the long free paths of sound waves, any electrons' heat and a film's interfaces are left out.", "known_error": "It usually reads low, and it failed its check on films. For about 55 bulk oxide glasses at room temperature, it gave a median 0.8 of the measured value, and 0.65 to 1.1 for eight in ten. About a quarter of those were measured as diffusivities, which we multiplied by our own heat capacities. For 19 oxide and nitride films the median was 0.8 too, but that range was 0.5 to 1.6, and it predicted the changes between one laboratory's films no better than assuming none. In–Zn and In–Ga–Zn oxides read 0.45 to 0.75, and no oxide of Hf or Zr could be checked. Other temperatures are nearly unchecked, and the cold values can be much lower still, as Si₃N₄'s was at 100 K.", "numerical_tests": "In tests on three to fourteen oxide cells each, other k-points, a higher cutoff or HSE06 moved the value at 300 K by under 2%. Twice the atoms moved Al₂O₃'s by 2%, and SiO₂'s by −1 ± 8%. VASP's force constants, with our own sum, agreed within 3% in two cells.", "cautions": ["Some of these results are doubtful; see the notes after them."], "at_300_k_w_per_m_k": 1.0, "its_standard_error_over_the_cells": 0.03, "by_cell_at_300_k_w_per_m_k": {"1": 0.895, "2": 1.09, "3": 1.0, "4": 1.04, "5": 1.0, "6": 0.998}, "thermal_diffusivity_at_300_k_mm2_per_s": 0.413, "by_temperature_w_per_m_k": {"100 K": 0.461, "150 K": 0.666, "200 K": 0.816, "250 K": 0.924, "300 K": 1.0, "400 K": 1.1, "500 K": 1.16, "600 K": 1.2}, "notes_on_the_results": {"cautions": ["In cell 3, some interpolated modes away from Γ are imaginary, and are left out."]}}, "minimum_thermal_conductivity": {"method": "Cahill and Pohl's formula, for comparison, with the speeds of sound from Voigt's averages of VASP's r²SCAN+rVV10 elastic constants. For those a learned potential proposed how the ions follow a strain.", "known_error": "For about 75 oxides and nitrides, the value at 300 K was a median 1.0 times the measured one, and 0.7 to 1.6 for eight in ten. Such cells' Young's moduli average about a fifth under the measured ones, so the speeds are probably a tenth low.", "longitudinal_and_transverse_speeds_km_per_s": [5.73, 3.13], "at_300_k_w_per_m_k": 1.1, "at_high_temperature_w_per_m_k": 1.2}, "thermodynamics": {"method": "Our harmonic sums over the same r²SCAN+rVV10 modes of our DFT code, at constant volume.", "known_error": "They weren't checked against measurements. They leave out anharmonicity, expansion, the glass transition and the configurational entropy.", "heat_capacity_j_per_g_k": {"100 K": 0.223, "150 K": 0.353, "200 K": 0.457, "250 K": 0.535, "300 K": 0.594, "400 K": 0.671, "500 K": 0.717, "600 K": 0.745}, "vibrational_entropy_at_300_k_j_per_k_and_mole_of_atoms": 17.8, "zero_point_energy_mev_per_atom": 75.0}, "vibrations": {"method": "Our sums over the same harmonic r²SCAN+rVV10 modes and Allen–Feldman diffusivities of our DFT code, with the cells pooled. A participation ratio is 1 where all atoms share a mode's energy equally.", "known_error": "They weren't checked against measurements. In four cells of various glasses, VASP's wavenumbers agreed within about 5 cm⁻¹ (root mean square). So small a cell describes the lowest band poorly, and overstates a localised mode's participation ratio.", "columns": ["per cent of the modes", "their mean diffusivity in mm²/s", "per cent of the conductivity at 300 K", "their mean participation ratio at Γ", "per cent of the infrared intensity at Γ, by the Born charges of every cell"], "by_wavenumber_per_cm": {"0 to 100": [6.3, 0.705, 14.8, 0.27, 0.7], "100 to 200": [15.8, 0.499, 25.3, 0.42, 5.5], "200 to 300": [17.8, 0.417, 22.0, 0.46, 13.5], "300 to 400": [15.1, 0.365, 14.8, 0.44, 17.5], "400 to 500": [13.4, 0.318, 9.9, 0.4, 18.8], "500 to 600": [11.0, 0.282, 6.0, 0.34, 18.1], "600 to 700": [8.0, 0.257, 3.3, 0.3, 12.0], "700 to 800": [4.4, 0.364, 2.0, 0.26, 4.8], "800 to 900": [4.7, 0.308, 1.4, 0.19, 4.9], "900 to 1000": [2.6, 0.234, 0.5, 0.09, 2.8], "1000 to 1100": [0.8, 0.122, 0.1, 0.04, 1.3], "1100 to 1200": [0.1, 0.013, 0.0, 0.02, 0.1]}}, "dielectric_response": {"method": "Perturbation theory in r²SCAN+rVV10 by our DFT code, on a shifted 2×2×2 mesh, with the ions' part from the harmonic modes at Γ. One soft mode can dominate that part in a cell, so these are medians over every cell.", "known_error": "These weren't themselves checked against measurements. In 356 oxide cells both constants were a median 2% above those of a method in VASP, whose static constant erred by about 25% against measured oxides. That one was 1.6 to 1.8 times too high for five of nine films with much La or Zr, and only 0.4 to 0.6 of the four highest measured constants, those of Nb₂O₅, SrTa₂O₆, LaLuO₃ and a bismuth borate.", "electronic_dielectric_constant": 5.03, "static_dielectric_constant": 27.1, "mean_born_charges_e": {"La": 4.54, "Nb": 6.23, "O": -2.57, "Si": 4.13, "Ti": 5.2}}, "run_times": ["r²SCAN+rVV10 relaxation, perturbation theory with a field and Allen–Feldman sums in our DFT code, 6 runs (98 to 102 atoms): 433 to 633 s each on 16 vCPUs (AMD EPYC)."]}